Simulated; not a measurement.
{"formula": "LaRh3Sb", "space_group": "Imma", "property": "orbital make-up of the electronic states", "method": {"name": "r²SCAN, with Löwdin's projections of the states", "program": "our DFT code", "known_error": "In our tests on 61 crystals, our DFT code and VASP agreed within 0.05 eV on a centre and 1 point on a share nine times in ten, but another choice of orbitals often changes a share by 10 to 60% of itself, and typically moves a centre by 0.1 eV, or by 0.3 for an early metal's d and 0.7 for a metal's p."}, "notes": ["Our DFT code projects the states on free atoms' orbitals, made orthogonal by Löwdin's method, and our own script averages over energy, so counts and shares are approximate.", "A shell's centre is the mean energy of the middle 80% of its filled states, over all its element's atoms, and its marks are the means around their 10% and 90% points. Its count includes its share of the bonds, so a formally empty shell has one too.", "Energies are from the Fermi level, and states are counted down to −12 eV, or −17 for La 5d, Sb 5s and Sb 5p. A shell may have gaps between its marks, so its centre is a mean and needn't be a level. Weight in a distant band can pull a mark far out, and the centre too.", "Densities of states are of both spins, and are converged to about 5%, except beside narrow peaks and in dips. Those at the Fermi level are averaged over about 0.1 eV, so beside a steep edge they take in its tail.", "The rest of the states lies in shells that aren't named, such as most elements' outer s, or in no orbital, as between the atoms. Most metals' empty p shells aren't projected on, so their neighbours' counts and shares take in part of that weight.", "The d shell of La is wide enough to take in part of the neighbours' states, so its weight in the filled states and at the Fermi level can be too high.", "The f shell of La is empty in the free atom, so its count is mixed in from other states, and its weight in the filled states and at the Fermi level depends much on the projection.", "These states are calculated without spin–orbit coupling, which would split Sb 5p."], "structure": {"cell": {"a": 5.639, "b": 7.78, "c": 8.854}, "sites": [["La", "4e", 0, 0.25, 0.4879], ["Rh", "4e", 0, 0.25, 0.8006], ["Rh", "8g", 0.25, 0.0481, 0.25], ["Sb", "4a", 0, 0, 0]], "relaxed_in": "r²SCAN", "starting_structure": "a calculated one from the Alexandria database"}, "values": {"filled_shells": {"La 5d": {"electrons_per_atom": 2.1, "centre_eV": -2.83, "lower_mark_eV": -6.0, "upper_mark_eV": -0.9}, "La 4f": {"electrons_per_atom": 0.3, "centre_eV": -1.87, "lower_mark_eV": -3.8, "upper_mark_eV": -0.5}, "Rh 4d": {"electrons_per_atom": 8.4, "centre_eV": -2.41, "lower_mark_eV": -4.3, "upper_mark_eV": -0.8}, "Sb 5s": {"electrons_per_atom": 1.5, "centre_eV": -10.44, "lower_mark_eV": -10.9, "upper_mark_eV": -6.5}, "Sb 5p": {"electrons_per_atom": 3.3, "centre_eV": -3.99, "lower_mark_eV": -5.8, "upper_mark_eV": -1.1}}, "states_at_the_fermi_level_per_eV_per_atom": 0.46, "mean_states_per_eV_per_atom_in_ranges_from_the_fermi_level": {"−1.5 to 0 eV": 1.12, "−0.3 to 0 eV": 0.59, "0 to 0.3 eV": 0.44, "0 to 1.5 eV": 0.59}, "shares_at_the_fermi_level_percent": {"Rh 4d": 71, "Sb 5p": 10, "La 5d": 8, "La 4f": 2, "Sb 5s": 1, "the rest": 9}, "states_at_the_fermi_level_per_eV_per_atom_of_its_element": {"La 5d": 0.19, "La 4f": 0.035, "Rh 4d": 0.54, "Sb 5s": 0.022, "Sb 5p": 0.22}}, "ground_state": {"method": "r²SCAN", "program": "our DFT code", "energy_above_hull_meV_per_atom": 78, "magnetic_order": "none"}, "notes_on_the_results": {"notes": ["Within 1.5 eV of the Fermi level the density of states, per eV and atom and averaged over about 0.1 eV, is highest (1.99) at −1.35 eV. Within 1.5 eV of the Fermi level it is lowest (0.39) at +0.10 eV."]}, "run_times": {"this_property": ["Our DFT code, r²SCAN single point with density of states (10 atoms, 8×8×8 k-mesh, 14×14×14 k-mesh for the density of states): 1.7 min on 16 vCPUs (Intel Xeon)."]}}